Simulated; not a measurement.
{"series": "A free film of tetragonal (P4₂/nmc) HfO2 with (100) faces, 8 layers of cations thick, at its crystal's own lattice, with n × (H2O taken up) on each face of the cell", "what_changes": "the number n", "about": "These values are gathered from the members' own records, and the series may have further members that aren't given here. A pair of members is compared in the methods that have both. The methods disagree on it if two put it in opposite orders, each by more than any stated margin, and it's otherwise too close to tell if one is within that margin. Signs are counted likewise. A percentage is null where the mean size is within the margin. Agreement between methods doesn't show that they're right.", "quantities": [{"quantity": "the mean surface energy of its two faces, against free H2O at 0 K, in J/m²", "methods_and_checks": ["Single points, in VASP unless another code is named, on r²SCAN+rVV10 structures that the learned potential PET-MAD searched, at 0 K with static nuclei. One-shot HSE06 is HSE06's energy and levels on r²SCAN+rVV10's orbitals, without self-consistency. r²SCAN+rVV10's adsorption energies of water, with no vibrations, against 10 heats measured on oxides' powders: 39% off on average (our mark is 25%), and 10 are too large in size; the changes between them are 59% off (mark 50%), and 26 of 33 go the right way. This missed our marks. r²SCAN+rVV10's adsorption energies of water and ammonia, with no vibrations, against 6 from thermal desorption off single faces of TiO2 and MgO: 24% off on average (our mark is 25%), and 5 are too large in size; the changes between them are 40% off (mark 50%), and 6 of 6 go the right way. This met our marks. r²SCAN+rVV10's surface energies with water, against 7 measured on powders: 62% off on average (our mark is 25%), and 0 are too large in size; the changes between them are 92% off (mark 50%), and 13 of 17 go the right way. This missed our marks. A search with twice the effort, from another seed, found a lower form, by over 0.02 J/m², in 3 of 34 films with an ending or moved ions that keep their phase. The largest gain was 0.09 J/m², or 8% of their mean surface energy. The records give the forms so found, but a film with no such start may have missed as much."], "members": [{"member": "n = 1", "note": "A film that we count as having left this phase is 0.09 J/m² lower in r²SCAN+rVV10.", "r²SCAN+rVV10": 0.942, "r²SCAN": 0.726, "PBEsol": 0.662, "LDA": 0.768, "one-shot HSE06": 0.632}, {"member": "n = 2", "r²SCAN+rVV10": 0.28, "r²SCAN": 0.135, "PBEsol": 0.083, "LDA": 0.014, "one-shot HSE06": 0.134}, {"member": "n = 3", "note": "A film that we count as having left this phase is 0.14 J/m² lower in r²SCAN+rVV10. Any faces with which it leaves its phase are passed over, so its faces needn't be those that it has at other thicknesses. Some of its molecules are on no cation, and its levels depend on how those are turned, so they aren't compared.", "r²SCAN+rVV10": -0.168, "r²SCAN": -0.253, "PBEsol": -0.322, "LDA": -0.538, "one-shot HSE06": -0.187}, {"member": "n = 4", "note": "A film that we count as having left this phase is 0.05 J/m² lower in r²SCAN+rVV10. Some of its molecules are on no cation, and its levels depend on how those are turned, so they aren't compared.", "r²SCAN+rVV10": -0.524, "r²SCAN": -0.547, "PBEsol": -0.602, "LDA": -0.955, "one-shot HSE06": -0.403}, {"member": "n = 5", "note": "A film that we count as having left this phase is 0.09 J/m² lower in r²SCAN+rVV10. Some of its molecules are on no cation, and its levels depend on how those are turned, so they aren't compared.", "r²SCAN+rVV10": -0.829, "r²SCAN": -0.817, "PBEsol": -0.925, "LDA": -1.416, "one-shot HSE06": -0.637}], "agreement": {"margin": 0.02, "all methods": {"on_each_member's_sign": {"agree": 4, "disagree": 0, "too_close_to_tell": 1}, "on_each_pair's_order": {"agree": 10, "disagree": 0}}, "r²SCAN against r²SCAN+rVV10": {"on_each_member's_sign": {"agree": 5, "disagree": 0}, "on_each_pair's_order": {"agree": 10, "disagree": 0}, "mean_difference": -0.0914, "mean_absolute_difference_as_percent_of_the_mean_size": 17.5, "mean_absolute_difference_in_changes_between_members_as_percent_of_their_mean_size": 13.3}, "PBEsol against r²SCAN+rVV10": {"on_each_member's_sign": {"agree": 5, "disagree": 0}, "on_each_pair's_order": {"agree": 10, "disagree": 0}, "mean_difference": -0.161, "mean_absolute_difference_as_percent_of_the_mean_size": 29.3, "mean_absolute_difference_in_changes_between_members_as_percent_of_their_mean_size": 11.6}, "LDA against r²SCAN+rVV10": {"on_each_member's_sign": {"agree": 4, "disagree": 0, "too_close_to_tell": 1}, "on_each_pair's_order": {"agree": 10, "disagree": 0}, "mean_difference": -0.366, "mean_absolute_difference_as_percent_of_the_mean_size": 66.6, "mean_absolute_difference_in_changes_between_members_as_percent_of_their_mean_size": 22.8}, "one-shot HSE06 against r²SCAN+rVV10": {"on_each_member's_sign": {"agree": 5, "disagree": 0}, "on_each_pair's_order": {"agree": 10, "disagree": 0}, "mean_difference": -0.0324, "mean_absolute_difference_as_percent_of_the_mean_size": 28.7, "mean_absolute_difference_in_changes_between_members_as_percent_of_their_mean_size": 29.2}}}, {"quantity": "the film's energy over the compound's usual crystal, against free H2O at 0 K, in meV per cation", "methods_and_checks": ["Single points, in VASP unless another code is named, on r²SCAN+rVV10 structures that the learned potential PET-MAD searched, at 0 K with static nuclei. One-shot HSE06 is HSE06's energy and levels on r²SCAN+rVV10's orbitals, without self-consistency. r²SCAN+rVV10's adsorption energies of water, with no vibrations, against 10 heats measured on oxides' powders: 39% off on average (our mark is 25%), and 10 are too large in size; the changes between them are 59% off (mark 50%), and 26 of 33 go the right way. This missed our marks. r²SCAN+rVV10's adsorption energies of water and ammonia, with no vibrations, against 6 from thermal desorption off single faces of TiO2 and MgO: 24% off on average (our mark is 25%), and 5 are too large in size; the changes between them are 40% off (mark 50%), and 6 of 6 go the right way. This met our marks. r²SCAN+rVV10's surface energies with water, against 7 measured on powders: 62% off on average (our mark is 25%), and 0 are too large in size; the changes between them are 92% off (mark 50%), and 13 of 17 go the right way. This missed our marks. A search with twice the effort, from another seed, found a lower form, by over 0.02 J/m², in 3 of 34 films with an ending or moved ions that keep their phase. The largest gain was 0.09 J/m², or 8% of their mean surface energy. The records give the forms so found, but a film with no such start may have missed as much."], "members": [{"member": "n = 1", "note": "A film that we count as having left this phase is 0.09 J/m² lower in r²SCAN+rVV10.", "r²SCAN+rVV10": 397.9, "r²SCAN": 355.8, "PBEsol": 324.7, "LDA": 334.8, "one-shot HSE06": 336.8}, {"member": "n = 2", "r²SCAN+rVV10": 208.1, "r²SCAN": 186.3, "PBEsol": 158.5, "LDA": 118.5, "one-shot HSE06": 193.8}, {"member": "n = 3", "note": "A film that we count as having left this phase is 0.14 J/m² lower in r²SCAN+rVV10. Any faces with which it leaves its phase are passed over, so its faces needn't be those that it has at other thicknesses. Some of its molecules are on no cation, and its levels depend on how those are turned, so they aren't compared.", "r²SCAN+rVV10": 79.7, "r²SCAN": 75.0, "PBEsol": 42.4, "LDA": -39.8, "one-shot HSE06": 101.8}, {"member": "n = 4", "note": "A film that we count as having left this phase is 0.05 J/m² lower in r²SCAN+rVV10. Some of its molecules are on no cation, and its levels depend on how those are turned, so they aren't compared.", "r²SCAN+rVV10": -22.6, "r²SCAN": -9.4, "PBEsol": -38.0, "LDA": -159.5, "one-shot HSE06": 39.9}, {"member": "n = 5", "note": "A film that we count as having left this phase is 0.09 J/m² lower in r²SCAN+rVV10. Some of its molecules are on no cation, and its levels depend on how those are turned, so they aren't compared.", "r²SCAN+rVV10": -110.2, "r²SCAN": -86.9, "PBEsol": -130.5, "LDA": -291.8, "one-shot HSE06": -27.2}], "agreement": {"margin": 3.0, "all methods": {"on_each_member's_sign": {"agree": 3, "disagree": 2}, "on_each_pair's_order": {"agree": 10, "disagree": 0}}, "r²SCAN against r²SCAN+rVV10": {"on_each_member's_sign": {"agree": 5, "disagree": 0}, "on_each_pair's_order": {"agree": 10, "disagree": 0}, "mean_difference": -6.42, "mean_absolute_difference_as_percent_of_the_mean_size": 12.8, "mean_absolute_difference_in_changes_between_members_as_percent_of_their_mean_size": 13.3}, "PBEsol against r²SCAN+rVV10": {"on_each_member's_sign": {"agree": 5, "disagree": 0}, "on_each_pair's_order": {"agree": 10, "disagree": 0}, "mean_difference": -39.2, "mean_absolute_difference_as_percent_of_the_mean_size": 23.9, "mean_absolute_difference_in_changes_between_members_as_percent_of_their_mean_size": 11.6}, "LDA against r²SCAN+rVV10": {"on_each_member's_sign": {"agree": 4, "disagree": 1}, "on_each_pair's_order": {"agree": 10, "disagree": 0}, "mean_difference": -118.0, "mean_absolute_difference_as_percent_of_the_mean_size": 72.2, "mean_absolute_difference_in_changes_between_members_as_percent_of_their_mean_size": 22.8}, "one-shot HSE06 against r²SCAN+rVV10": {"on_each_member's_sign": {"agree": 4, "disagree": 1}, "on_each_pair's_order": {"agree": 10, "disagree": 0}, "mean_difference": 18.4, "mean_absolute_difference_as_percent_of_the_mean_size": 29.7, "mean_absolute_difference_in_changes_between_members_as_percent_of_their_mean_size": 29.3}}}, {"quantity": "the film's gap, in eV", "methods_and_checks": ["Single points, in VASP unless another code is named, on r²SCAN+rVV10 structures that the learned potential PET-MAD searched, at 0 K with static nuclei. One-shot HSE06 is HSE06's energy and levels on r²SCAN+rVV10's orbitals, without self-consistency. The crystals' ionisation energies in HSE06, one-shot or self-consistent, against 9 from photoemission on oxides and GaN: 7% off on average (our mark is 10%), and 3 are too large in size; the changes between them are 71% off (mark 50%), and 24 of 27 go the right way. This missed our marks. A search with twice the effort, from another seed, found a lower form, by over 0.02 J/m², in 3 of 34 films with an ending or moved ions that keep their phase. The largest gain was 0.09 J/m², or 8% of their mean surface energy. The records give the forms so found, but a film with no such start may have missed as much. With hydrogen on the faces, the levels depend on which of several nearly tied arrangements is lowest. In 33 of our first 94 watered films with several forms, those within 0.1 eV of each other differed by over 0.5 eV in the vacuum's step, and by up to 1.9 eV, or 30% of an ionisation energy. One-shot gaps are wider than self-consistent ones by 10% in TiO2, 32% in CeO2, and within 5% of them in our other compounds that had both."], "members": [{"member": "n = 1", "note": "A film that we count as having left this phase is 0.09 J/m² lower in r²SCAN+rVV10.", "r²SCAN+rVV10": 4.71, "one-shot HSE06": 5.86}, {"member": "n = 2", "r²SCAN+rVV10": 4.58, "one-shot HSE06": 5.36}, {"member": "n = 3", "note": "A film that we count as having left this phase is 0.14 J/m² lower in r²SCAN+rVV10. Any faces with which it leaves its phase are passed over, so its faces needn't be those that it has at other thicknesses. Some of its molecules are on no cation, and its levels depend on how those are turned, so they aren't compared."}, {"member": "n = 4", "note": "A film that we count as having left this phase is 0.05 J/m² lower in r²SCAN+rVV10. Some of its molecules are on no cation, and its levels depend on how those are turned, so they aren't compared."}, {"member": "n = 5", "note": "A film that we count as having left this phase is 0.09 J/m² lower in r²SCAN+rVV10. Some of its molecules are on no cation, and its levels depend on how those are turned, so they aren't compared."}], "agreement": {"margin": 0.05, "one-shot HSE06 against r²SCAN+rVV10": {"on_each_member's_sign": {"agree": 2, "disagree": 0}, "on_each_pair's_order": {"agree": 1, "disagree": 0}, "mean_difference": 0.965, "mean_absolute_difference_as_percent_of_the_mean_size": 20.8, "mean_absolute_difference_in_changes_between_members_as_percent_of_their_mean_size": 284.6}}}, {"quantity": "the crystal's ionisation energy through the film's faces, as their mean, in eV", "methods_and_checks": ["Single points, in VASP unless another code is named, on r²SCAN+rVV10 structures that the learned potential PET-MAD searched, at 0 K with static nuclei. One-shot HSE06 is HSE06's energy and levels on r²SCAN+rVV10's orbitals, without self-consistency. The crystals' ionisation energies in HSE06, one-shot or self-consistent, against 9 from photoemission on oxides and GaN: 7% off on average (our mark is 10%), and 3 are too large in size; the changes between them are 71% off (mark 50%), and 24 of 27 go the right way. This missed our marks. A search with twice the effort, from another seed, found a lower form, by over 0.02 J/m², in 3 of 34 films with an ending or moved ions that keep their phase. The largest gain was 0.09 J/m², or 8% of their mean surface energy. The records give the forms so found, but a film with no such start may have missed as much. With hydrogen on the faces, the levels depend on which of several nearly tied arrangements is lowest. In 33 of our first 94 watered films with several forms, those within 0.1 eV of each other differed by over 0.5 eV in the vacuum's step, and by up to 1.9 eV, or 30% of an ionisation energy. One-shot gaps are wider than self-consistent ones by 10% in TiO2, 32% in CeO2, and within 5% of them in our other compounds that had both."], "members": [{"member": "n = 1", "note": "A film that we count as having left this phase is 0.09 J/m² lower in r²SCAN+rVV10.", "r²SCAN+rVV10": 7.33, "one-shot HSE06": 8.04}, {"member": "n = 2", "r²SCAN+rVV10": 5.48, "one-shot HSE06": 6.18}, {"member": "n = 3", "note": "A film that we count as having left this phase is 0.14 J/m² lower in r²SCAN+rVV10. Any faces with which it leaves its phase are passed over, so its faces needn't be those that it has at other thicknesses. Some of its molecules are on no cation, and its levels depend on how those are turned, so they aren't compared."}, {"member": "n = 4", "note": "A film that we count as having left this phase is 0.05 J/m² lower in r²SCAN+rVV10. Some of its molecules are on no cation, and its levels depend on how those are turned, so they aren't compared."}, {"member": "n = 5", "note": "A film that we count as having left this phase is 0.09 J/m² lower in r²SCAN+rVV10. Some of its molecules are on no cation, and its levels depend on how those are turned, so they aren't compared."}], "agreement": {"margin": 0.05, "one-shot HSE06 against r²SCAN+rVV10": {"on_each_member's_sign": {"agree": 2, "disagree": 0}, "on_each_pair's_order": {"agree": 1, "disagree": 0}, "mean_difference": 0.705, "mean_absolute_difference_as_percent_of_the_mean_size": 11.0, "mean_absolute_difference_in_changes_between_members_as_percent_of_their_mean_size": 0.5}}}, {"quantity": "the mean surface stress, in N/m", "methods_and_checks": ["Single points, in VASP unless another code is named, on r²SCAN+rVV10 structures that the learned potential PET-MAD searched, at 0 K with static nuclei. One-shot HSE06 is HSE06's energy and levels on r²SCAN+rVV10's orbitals, without self-consistency. It hasn't been checked against measurements. A search with twice the effort, from another seed, found a lower form, by over 0.02 J/m², in 3 of 34 films with an ending or moved ions that keep their phase. The largest gain was 0.09 J/m², or 8% of their mean surface energy. The records give the forms so found, but a film with no such start may have missed as much."], "members": [{"member": "n = 1", "note": "A film that we count as having left this phase is 0.09 J/m² lower in r²SCAN+rVV10.", "r²SCAN+rVV10": 0.84}, {"member": "n = 2", "r²SCAN+rVV10": 0.65}, {"member": "n = 3", "note": "A film that we count as having left this phase is 0.14 J/m² lower in r²SCAN+rVV10. Any faces with which it leaves its phase are passed over, so its faces needn't be those that it has at other thicknesses. Some of its molecules are on no cation, and its levels depend on how those are turned, so they aren't compared.", "r²SCAN+rVV10": 1.16}, {"member": "n = 4", "note": "A film that we count as having left this phase is 0.05 J/m² lower in r²SCAN+rVV10. Some of its molecules are on no cation, and its levels depend on how those are turned, so they aren't compared.", "r²SCAN+rVV10": 1.84}, {"member": "n = 5", "note": "A film that we count as having left this phase is 0.09 J/m² lower in r²SCAN+rVV10. Some of its molecules are on no cation, and its levels depend on how those are turned, so they aren't compared.", "r²SCAN+rVV10": 2.38}]}]}